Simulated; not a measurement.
{"material": "amorphous Lu₀.₇Al₀.₃O₁.₅ on 4H-SiC", "family": "amorphous insulators on GaN and silicon carbide", "design": {"channel": "4H-SiC", "host": "Lu", "guest": "Al", "share": 0.3, "nitrogen": 0}, "what": "band alignment of amorphous Lu₀.₇Al₀.₃O₁.₅ on 4H-SiC(0001)", "method": "The line-up is the mean of 10 stacks in r²SCAN, and the insulator's edges are the median of 6 vibrating cells in dielectric-dependent PBE0. All were quenched with the learned potential PET-MAD. The channel's edges are HSE06's, with spin–orbit coupling. The code is our DFT code, but for the channel's lattice and spin–orbit shift and the permittivity, which are VASP's. The interfaces are abrupt, with no interlayer. A stack has a gap if r²SCAN gives it over 0.3 eV at its one k-point. The others are averaged in, and the barriers are unsound if they are the majority. The optical permittivity is from r²SCAN in VASP.", "check_against_measurements": {"summary": "Barriers for holes were compared with 18 photoemission values from three groups, mostly of simple oxides on GaN. A change of insulator within one group's values was 0.63 eV off, against 1.03 eV for predicting no change, but among the metal oxides alone it was hardly better than predicting no change. Barriers for electrons failed the same check (1.6 eV off, no better than no change), and oxynitrides, the interface's own dipole and the other properties are unchecked.", "properties": {"barrier for holes": {"bar": "missed, with an error in a change of 0.63 eV, where 0.5 was allowed and predicting no change gives 1.03", "least_change_taken_as_resolved": "0.65 eV"}}, "failed": {"barrier for electrons": "an error in a change of 1.63 eV, against a bar of 0.50 and 1.60 for predicting no change"}}, "known_limit": "Against 12 measured cases on GaN and SiC, ten of this method's conduction edges were within about 0.8 eV, as often high as low. MgO's was about 3 eV too low, and that of an oxide of Al and Ti 1.5 eV too high. So a change in the barrier for electrons between insulators was no better than predicting none.", "caveats": ["By our own rule, a cell is partly crystallised if its cations' strongest Bragg peak is over half a perfect crystal's. Glassy ones have 0.15 to 0.4 of it, and some lie between.", "The hybrid's gaps of these glasses can miss those of real films by about 2 eV either way. Silica's is 9.9 eV against a measured 8.9 (Afanas'ev and Stesmans, 2000), and MgO's barriers on GaN are 2.3 eV for holes and 0.1 for electrons, against a measured 1.2 and 2.8 (Supardan and colleagues, 2019)."], "percent_of_stacks_with_a_gap": 100.0, "channel_gap_ev": 3.137, "values": {"electron_barrier_ev": 0.571, "hole_barrier_ev": 2.429, "insulator_gap_ev": 6.137, "density_g_cm3": 7.566, "optical_permittivity": 3.361}, "standard_errors_of_sampling": {"electron_barrier_ev": 0.084, "hole_barrier_ev": 0.066, "insulator_gap_ev": 0.063, "density_g_cm3": 0.052, "optical_permittivity": 0.021}, "partly_crystallised_but_counted_with_the_rest": {"stacks": "0 of 10", "cells_of_the_glass": "0 of 6"}, "definitions": "The barrier for holes is the channel's valence edge less the insulator's, and that for electrons is the insulator's conduction edge less the channel's. By our own rule, the glass's valence edge passes over one filled level for every 20 anions, which in oxides usually puts it 0.2 to 0.7 eV under the highest, and with nitrogen can put it further. Its conduction edge passes over up to as many empty levels that are spread over fewer than ten atoms.", "run_times": ["r²SCAN and HSE06 on the channel's crystal in our DFT code (8 atoms): 8 s on 16 vCPUs (Intel Xeon).", "melt, quench and vibrations of the glass with PET-MAD, 6 runs (100 atoms): 756 to 827 s each on 4 vCPUs (Intel Xeon).", "r²SCAN relaxation of the glass in our DFT code, 6 runs (100 atoms): 204 to 992 s each on 16 vCPUs (AMD EPYC, Intel Xeon).", "levels of the glass in our DFT code, once with HSE06 and twice with dielectric-dependent PBE0, 6 runs (100 atoms): 397 to 577 s each on 16 vCPUs (AMD EPYC).", "melt and quench of the insulator on the channel with PET-MAD, 10 runs (280 atoms): 597 to 1,494 s each on 16 vCPUs (AMD EPYC, Intel Xeon).", "r²SCAN relaxation of the stack in our DFT code, 10 runs (376 atoms): 216 to 457 s each on 16 vCPUs (AMD EPYC, Intel Xeon)."]}